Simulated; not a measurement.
{"formula": "Rb2Bi2(SeO3)3F2", "space_group": "Cm", "property": "Seebeck coefficient against doping and temperature", "of": {"carriers": "electrons"}, "method": {"name": "Boltzmann equation at a constant relaxation time, on r²SCAN's bands with spin–orbit coupling", "program": "The DFT code and BoltzTraP2 26.3.1", "known_error": "In our only tests with gaps over 1 eV in r²SCAN, on three oxides and TiCoSb, whose gaps reach 2.2 eV, it fell short of all 14 measured coefficients, typically by a third."}, "notes": ["BoltzTraP2 interpolated the bands from 143 k-points that symmetry leaves distinct, and misses further points near the edges by about 1 meV.", "Each mass is that of one parabolic band with as many electrons and the same conductivity or Seebeck coefficient.", "The values without an axis are for grains of all orientations side by side. In so low a symmetry the axes are the conductivity's principal ones, which are found anew at each doping and temperature.", "While one sign of carrier conducts, the coefficient depends on how the relaxation time changes with energy, and not on its length. The second set of values has scattering in proportion to the density of states, which in doped crystals missed measurements by more, nearly always falling short, and sometimes had the wrong sign.", "Doping only moves the Fermi level in the static crystal's bands, which is crude at 10²¹ per cm³. Phonon drag and polarons are left out, and whether the crystal can be so doped or so heated isn't calculated.", "The remaining notes are on the crystal's structure and ground state.", "With spin–orbit coupling a gap in r²SCAN is usually too narrow, so it needn't be nearer the real one than the gap without."], "values": {"net_doping_per_cm3": [1e+18, 1e+19, 1e+20, 1e+21], "seebeck_coefficient_microvolt_per_K": {"300 K": [-494, -301, -142, -58], "600 K": [-629, -432, -246, -100], "900 K": [-696, -498, -304, -130]}, "seebeck_coefficient_with_scattering_by_density_of_states_microvolt_per_K": {"300 K": [-413, -220, -56, -27], "600 K": [-529, -332, -146, -39], "900 K": [-602, -404, -212, -65]}, "seebeck_coefficient_by_axis_microvolt_per_K": {"best conducting": {"300 K": [-511, -319, -165, -77], "600 K": [-661, -464, -278, -118], "900 K": [-721, -523, -328, -142]}, "second": {"300 K": [-478, -283, -112, -16], "600 K": [-583, -386, -198, -59], "900 K": [-649, -451, -258, -103]}, "third": {"300 K": [-488, -296, -138, -19], "600 K": [-608, -410, -220, -61], "900 K": [-670, -471, -276, -98]}}, "conductivity_over_relaxation_time_1e18_per_ohm_m_s": {"300 K": [0.023, 0.22, 1.8, 8.9], "600 K": [0.014, 0.14, 1.3, 8.4], "900 K": [0.01, 0.1, 0.96, 7.4]}, "conductivity_over_relaxation_time_by_axis_1e18_per_ohm_m_s": {"best conducting": {"300 K": [0.029, 0.28, 2.5, 18], "600 K": [0.022, 0.22, 2.1, 17], "900 K": [0.018, 0.18, 1.8, 16]}, "second": {"300 K": [0.025, 0.25, 1.8, 5.3], "600 K": [0.012, 0.12, 1.0, 4.5], "900 K": [0.0069, 0.069, 0.63, 3.8]}, "third": {"300 K": [0.014, 0.14, 1.1, 3.3], "600 K": [0.0079, 0.078, 0.69, 3.2], "900 K": [0.0052, 0.051, 0.48, 2.8]}}, "fermi_level_above_the_conduction_band_bottom_eV": {"300 K": [-0.08, -0.02, 0.06, 0.18], "600 K": [-0.25, -0.13, 0.0, 0.17], "900 K": [-0.44, -0.26, -0.08, 0.14]}, "conductivity_mass_in_electron_masses": {"300 K": [1.2, 1.3, 1.6, 3.2], "600 K": [2.0, 2.1, 2.2, 3.4], "900 K": [2.8, 2.8, 2.9, 3.8]}, "seebeck_mass_in_electron_masses": {"300 K": [1.0, 1.0, 1.2, 2.0], "600 K": [1.4, 1.4, 1.5, 1.8], "900 K": [1.6, 1.6, 1.6, 1.7]}, "highest_power_factor_over_relaxation_time_1e10_W_per_m_K2_s": {"300 K": 3.8, "600 K": 9.7, "900 K": 14}, "doping_at_that_power_factor_per_cm3": {"300 K": 3e+20, "600 K": 4e+20, "900 K": 6e+20}, "seebeck_coefficient_at_that_power_factor_microvolt_per_K": {"300 K": -99, "600 K": -149, "900 K": -171}, "with_a_coefficient_of_at_least_100_microvolt_per_K": {"highest_power_factor_over_relaxation_time_1e10_W_per_m_K2_s": {"300 K": 3.8}, "doping_at_that_power_factor_per_cm3": {"300 K": 3e+20}, "seebeck_coefficient_at_that_power_factor_microvolt_per_K": {"300 K": -100}}, "gap_of_these_bands_eV": 3.09}, "structure": {"cell": {"a": 13.189, "b": 5.971, "c": 7.719, "beta": 92.91}, "sites": [["Rb", "2a", 0, 0, 0], ["Rb", "2a", 0.4246, 0, 0.3419], ["Bi", "2a", 0.1151, 0, 0.5226], ["Bi", "2a", 0.7115, 0, 0.1821], ["Se", "2a", 0.3088, 0, 0.8973], ["Se", "2a", 0.6117, 0, 0.7498], ["Se", "2a", 0.8432, 0, 0.5623], ["O", "2a", 0.1878, 0, 0.8135], ["O", "2a", 0.5843, 0, 0.9635], ["O", "2a", 0.9415, 0, 0.4246], ["O", "4b", 0.0378, 0.2849, 0.6683], ["O", "4b", 0.2723, 0.2842, 0.4775], ["O", "4b", 0.3092, 0.2237, 0.0357], ["F", "4b", 0.0973, 0.2522, 0.2669]], "relaxed_in": "r²SCAN", "starting_structure": "a measured one from the Crystallography Open Database"}, "ground_state": {"method": "r²SCAN", "program": "dft", "energy_above_hull_meV_per_atom": 0, "magnetic_order": "none"}, "notes_on_the_results": {"notes": ["The bands have a gap of 3.09 eV, against a gap of 3.79 eV without spin–orbit coupling.", "Within 0.3 eV of their bottom, the conduction bands have minima at a point near k = (0.97, 0, 0.13) (2 valleys, in one spin–orbit branch) and at the zone-boundary point k = (0, 0, 0.5) (one valley, in one spin–orbit branch, 0.19 eV higher). Here k is in the reciprocal axes of the conventional cell. Valleys with a barrier of under 15 meV between them count as one. Where the coupling parts the spins, a valley that is named for a point may lie beside it.", "The highest power factor is sought among the dopings of 10¹⁷ to 10²¹ per cm³ that give the coefficient the carriers' own sign, and leave the Fermi level within 0.5 eV of the gap. At 300 K its coefficient is under 100 μV/K in size, so the carriers' own conduction of heat would leave a poor thermoelectric.", "The remaining notes are on the crystal's structure and ground state.", "Without spin–orbit coupling, a wide gap in r²SCAN of an oxide of Bi is typically within about 10% of the measured edge of absorption."]}, "run_times": {"this_property": ["r²SCAN+SOC single point with band energies, 3 runs (18 atoms, 36 k-points): from 13 s (bands at 5 k-points) to 87 s (bands at 50 k-points) on 16 vCPUs, summing to 2.8 min.", "BoltzTraP2, band interpolation and Boltzmann transport (18 atoms, 18 bands, 143 irreducible k-points): 6 s on 4 vCPUs (Intel Xeon).", "BoltzTraP2, band interpolation and search for valleys (18 atoms, 18 bands, 143 irreducible k-points): 3 s on 4 vCPUs (Intel Xeon).", "Together these used 45 vCPU-minutes."]}}